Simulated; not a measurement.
{"material": "amorphous Ti₅₆Co₄₄", "nominal_atomic_percent": {"Co": 44.0, "Ti": 56.0}, "how_its_cells_were_made": "The learned potential PET-OMat-S 1.0 cooled 6 melts of about 100 atoms (starting temperature 1600 to 1700 K) at 12 to 13 K/ps, with its pressure corrected to DFT's, to 45% of their starting temperature, and then to 300 K in a few ps. VASP, in r²SCAN at one k-point, with collinear spin from a ferromagnetic start, then relaxed each glass's atoms and volume at 0 K. So fast a quench leaves more disorder than a real glass has, and the composition may really crystallise or unmix.", "cell": "Number 6 of 6. One cell's values scatter about the glass's.", "atoms_in_the_cell": {"Co": 44, "Ti": 56}, "structure": {"method": "A learned potential's quench, relaxed in r²SCAN by VASP.", "cubic_cell_side_angstrom": 11.124, "positions_angstrom": {"Co": [[2.21, 2.05, 9.0], [8.53, 3.62, 6.05], [8.04, 8.37, 5.83], [5.26, 6.02, 5.51], [6.72, 10.49, 7.01], [6.64, 1.6, 6.16], [2.46, 2.19, 1.62], [10.04, 0.3, 5.04], [7.05, 9.82, 2.35], [10.53, 3.92, 3.86], [3.67, 9.33, 0.37], [8.22, 6.69, 9.72], [5.61, 0.9, 3.98], [5.9, 7.8, 1.49], [10.06, 6.71, 4.26], [5.27, 4.95, 0.56], [2.65, 6.2, 5.96], [3.41, 5.91, 9.9], [9.93, 7.11, 0.36], [7.75, 3.91, 10.71], [6.74, 6.52, 7.64], [1.46, 4.23, 5.87], [10.52, 5.94, 9.09], [9.72, 10.77, 9.33], [0.76, 9.17, 7.7], [3.13, 4.74, 2.23], [0.76, 3.97, 1.6], [2.17, 8.29, 2.5], [0.62, 10.23, 3.47], [1.3, 4.33, 9.84], [2.73, 10.96, 7.89], [1.13, 8.65, 0.28], [4.45, 0.58, 1.59], [6.13, 8.07, 4.0], [2.79, 9.65, 4.36], [0.19, 0.89, 7.61], [8.11, 0.12, 0.34], [2.99, 8.73, 6.79], [7.08, 2.65, 8.55], [8.3, 4.76, 3.49], [4.47, 2.37, 5.5], [1.85, 3.18, 3.76], [9.98, 9.06, 4.66], [7.0, 3.64, 1.89]], "Ti": [[8.48, 4.71, 8.23], [1.12, 6.2, 0.25], [8.16, 7.75, 3.05], [3.01, 1.0, 3.79], [9.6, 10.04, 7.02], [7.65, 5.99, 5.42], [6.89, 1.18, 2.1], [7.61, 8.55, 8.46], [5.78, 5.73, 3.03], [5.89, 4.13, 6.87], [0.29, 1.54, 2.92], [3.73, 4.42, 4.71], [7.28, 0.06, 9.08], [2.61, 8.34, 9.64], [5.79, 4.87, 9.43], [3.64, 6.9, 1.18], [5.8, 10.32, 0.22], [8.14, 8.8, 0.23], [1.23, 10.68, 5.84], [4.87, 1.7, 8.12], [10.96, 8.24, 2.39], [4.62, 9.75, 2.9], [8.62, 1.96, 4.24], [3.65, 7.34, 4.19], [7.49, 6.0, 0.7], [10.06, 4.43, 10.71], [4.36, 10.9, 5.86], [6.09, 2.24, 10.78], [9.28, 2.69, 1.56], [1.97, 10.73, 1.52], [0.94, 7.87, 5.4], [10.46, 10.49, 0.46], [7.31, 10.43, 4.72], [9.97, 5.57, 2.12], [3.51, 0.77, 10.53], [5.56, 7.61, 10.22], [3.24, 3.74, 11.0], [6.44, 3.42, 4.37], [4.69, 9.83, 8.52], [4.69, 2.99, 2.31], [0.71, 2.07, 11.09], [8.81, 1.56, 7.17], [9.07, 1.89, 10.02], [1.34, 5.73, 3.47], [9.7, 7.28, 7.2], [10.57, 8.41, 9.56], [9.27, 10.8, 2.73], [5.63, 8.38, 6.21], [4.22, 6.75, 7.81], [1.34, 6.34, 7.99], [0.18, 3.35, 8.15], [1.1, 10.8, 9.6], [3.16, 4.17, 7.98], [2.43, 1.98, 6.55], [11.02, 2.33, 5.59], [10.58, 5.2, 6.03]]}}, "density": {"method": "The volume that VASP's r²SCAN gave after the learned potential's quench.", "known_error": "Against 31 measured amorphous metals it was 3% high on average, and its root-mean-square error in a change was 9%.", "g_per_cm3": 6.36}}